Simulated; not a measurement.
{"formula": "KAu(N3)4", "space_group": "C2/c", "property": "spin–orbit splittings at the band edges", "method": {"name": "r²SCAN with spin–orbit coupling", "program": "dft", "known_error": "In our tests on 11 semiconductors with no atom heavier than tellurium, r²SCAN's split-off energies were typically 5% under the measured ones (in Carrier and Wei, arXiv:cond-mat/0403409), while its gaps are usually too narrow, and its spin splittings have had only one test against measurement (Sakano et al., arXiv:1205.3005)."}, "notes": ["The bands, and so the gap, were made self-consistent with spin–orbit coupling, with no atom moved.", "The crystal has an inversion, which with time reversal keeps every level twofold, so no band's spins are split.", "Coordinates of k are in the reciprocal axes of the conventional cell.", "The remaining notes are on the crystal's structure and ground state.", "r²SCAN makes azides too stable beside N₂. So an azide can seem stable though the real one would release energy by giving off N₂.", "The gap in r²SCAN is typically 20 to 30% too narrow, by our tests."], "structure": {"cell": {"a": 10.767, "b": 10.444, "c": 7.651, "beta": 91.94}, "sites": [["K", "4e", 0, 0.0814, 0.25], ["Au", "4e", 0, 0.4924, 0.25], ["N", "8f", 0.0909, 0.1734, 0.9234], ["N", "8f", 0.1069, 0.2747, 0.8713], ["N", "8f", 0.1204, 0.3459, 0.3171], ["N", "8f", 0.1355, 0.3786, 0.8167], ["N", "8f", 0.1884, 0.099, 0.5455], ["N", "8f", 0.2177, 0.3775, 0.3877]], "relaxed_in": "r²SCAN", "starting_structure": "a calculated one from the Materials Project"}, "values": {"r²SCAN_gap_without_the_coupling_eV": 1.75, "r²SCAN_gap_with_the_coupling_eV": 1.75, "valence_top_at": "zone-boundary point k = (1, 0, 0)", "conduction_bottom_at": "near k = (0, 0.25, 0)", "valence_spin_splitting_meV": 0, "valence_spin_splitting_coefficient_α_eV_Å": 0, "conduction_spin_splitting_meV": 0, "conduction_spin_splitting_coefficient_α_eV_Å": 0}, "ground_state": {"method": "r²SCAN", "program": "dft", "energy_above_hull_meV_per_atom": 572, "magnetic_order": "none"}, "notes_on_the_results": {"notes": ["Without the coupling, neither edge is a threefold level that lies clear of the other bands, so no split-off energy is given."]}, "run_times": {"this_property": ["r²SCAN+SOC single point with band energies (28 atoms, 24 k-points, with a search for the band edges over many further k-points): 33 s on 16 vCPUs (AMD EPYC)."]}}